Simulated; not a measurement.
{"formula": "Ti5Si4", "space_group": "P4_12_12", "property": "core-level shift in X-ray photoemission", "of": {"line": "Si 2p", "reference": "silicon, in space group 227"}, "method": {"name": "r²SCAN without spin–orbit coupling, with a core electron lifted to the Fermi level on one atom in a supercell of 72 atoms, and the valence electrons relaxed (ΔSCF). Our own script subtracts the reference crystal's result", "program": "VASP 6.6.1, with our DFT code and pydefect 0.10.1 for a charged supercell's images", "known_error": "In our tests on 43 lines of metals it missed the measured shifts by 0.3 eV on average, and Pd's and Pt's in intermetallics were about 0.6 too high."}, "notes": ["The reference is counted from its valence band's top, so the shift is higher than it would be from its Fermi level, by up to its gap. The reference's hole is corrected for its periodic images, and that is subtracted with it.", "The sites of Si are numbered as the structure lists them, and a value without a site is the mean over its atoms.", "A positive shift is a higher binding energy than the reference's. The initial-state part is from the level's depth in the ground state, and the screening part is positive where the hole is screened less well than in the reference. Satellites, vibrations and surfaces are left out.", "The level's depth is from the crystal's own cell, and the screening part from two runs of the supercell with the same settings, with the hole and without. There the hole's atom is a species of its own, and the others may have softer PAW files.", "The reference was calculated at its measured structure."], "structure": {"cell": {"a": 6.684, "c": 12.157}, "sites": [["Ti", "4a", 0.1713, 0.1713, 0], ["Ti", "8b", 0.0028, 0.3458, 0.2178], ["Ti", "8b", 0.0041, 0.8507, 0.1219], ["Si", "8b", 0.0453, 0.3007, 0.8131], ["Si", "8b", 0.1427, 0.7946, 0.9227]], "relaxed_in": "r²SCAN", "starting_structure": "a calculated one from the Materials Project"}, "values": {"binding_energy_from_the_fermi_level_eV": 98.06, "binding_energy_shift_eV": -0.73, "initial_state_part_eV": -0.43, "screening_part_eV": -0.3, "binding_energy_from_the_fermi_level_by_site_eV": {"Si1": 98.03, "Si2": 98.1}, "binding_energy_shift_by_site_eV": {"Si1": -0.76, "Si2": -0.69}, "initial_state_part_by_site_eV": {"Si1": -0.48, "Si2": -0.38}, "screening_part_by_site_eV": {"Si1": -0.28, "Si2": -0.31}, "counted_from": "the Fermi level", "reference_counted_from": "the valence band's top"}, "ground_state": {"method": "r²SCAN", "program": "our DFT code", "energy_above_hull_meV_per_atom": 0, "magnetic_order": "none"}, "run_times": {"this_property": ["Our DFT code, r²SCAN DFPT permittivity and Born charges with their ground state (2 atoms, 9×9×9 k-mesh, 9×9×9 k-mesh for the density and further k-points of its own for the field's response): 3 s on 4 vCPUs (AMD EPYC).", "pydefect, image-charge correction: 2 s on 4 vCPUs (AMD EPYC).", "Its runs, timed or not, include those on its reference."]}}